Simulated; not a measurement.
{"formula": "La4CTe2S", "space_group": "P2/m", "property": "optical response and colour of a metal", "method": {"name": "r²SCAN+rVV10", "program": "dft", "known_error": "In our tests on 21 metals, its reflectance near 633 nm missed the measured one by 4 percentage points in the median, but by 19 to 28 in copper, TiN and AuAl₂, and in an earlier test by 38 in VN."}, "notes": ["The spectrum is that of independent particles, without local fields or spin–orbit coupling. The free electrons' damping isn't calculated, but taken as 0.1 eV. The transitions between bands are smeared by 0.1 eV, and their lifetimes, which would smooth peaks and dips, are left out.", "A reflectance is a flat surface's at normal incidence, and the colour is that of its mirror reflection in daylight. They and ε are means over polarisations. The film is free-standing and has that mean ε, and the sunlight is AM1.5G. The sphere is far smaller than the wavelength, and a value for a range is a mean over photon energy. The dip is the lowest clear local minimum from 390 to 750 nm, and its place is only rough.", "r²SCAN+rVV10 misplaces the f levels of La, so the transitions from or to them are unreliable.", "The lowest plasmon is taken as the first energy at which ε₁ rises through zero with an ε₂ under 2, or under 5 if that zero is sharp. The strongest peak of energy loss can lie far higher. Over 8 eV ε₁ often grazes zero, so the plasmon can be many eV wide, and another zero could have counted. Its energy hasn't been tested against measurement."], "structure": {"cell": {"a": 7.324, "b": 4.196, "c": 7.715, "beta": 108.15}, "sites": [["La", "2m", 0.2424, 0, 0.7939], ["La", "2n", 0.215, 0.5, 0.2001], ["C", "1a", 0, 0, 0], ["Te", "1f", 0, 0.5, 0.5], ["Te", "1g", 0.5, 0, 0.5], ["S", "1e", 0.5, 0.5, 0]], "relaxed_in": "r²SCAN+rVV10", "starting_structure": "a calculated one from the Alexandria database"}, "values": {"unscreened_plasma_energy_of_free_electrons_eV": 2.38, "least_unscreened_plasma_energy_over_polarisations_eV": 1.64, "polarisation_of_plasmon_and_onset": "in the direction in which the crystal conducts best", "lowest_plasmon_eV": 13.67, "interband_onset_eV": null, "reflectance_percent": {"450 nm": 25, "550 nm": 21, "633 nm": 21, "650 nm": 24}, "permittivity_at_633_nm": {"ε1": 3.0, "ε2": 4.2}, "dip_in_reflectance": {"wavelength_nm": 600, "reflectance_percent": 18}, "interband_ε2": {"0.5 eV": 21, "0.75 eV": 14, "1 eV": 11, "1.25 eV": 8.6, "1.5 eV": 7.0, "2 eV": 3.7, "3 eV": 5.1, "5 eV": 8.2}, "colour_CIELAB": {"L*": 53, "a*": -1, "b*": -7, "C*": 7}, "sunlight_absorbed_by_an_opaque_piece_percent": 67, "daylight_through_a_10_nm_film_percent": 66, "width_of_hyperbolic_range_eV": 0.0, "absorption_of_a_small_sphere_in_water_um2_per_um3": {"400 to 700 nm": 11, "700 to 1350 nm": 12}, "mean_interband_ε2_from_800_to_2500_nm": 11}, "ground_state": {"method": "r²SCAN+rVV10", "program": "dft", "energy_above_hull_meV_per_atom": 26, "magnetic_order": "none"}, "notes_on_the_results": {"notes": ["The free electrons' plasma energy is 2.38 eV (2.9 at 3° from a, 2.4 along b and 1.6 nearly perpendicular to the ab plane). The plasmon is given for light polarised in the direction in which the crystal conducts best. That polarisation's ε₁ first rises through zero at 1.36 eV, but with an ε₂ of 5.1 that is too damped to count as a plasmon. The lowest zero that is sharp, or has little loss, is the plasmon at 13.67 eV.", "Up to 8 eV, the mean ε₂ of the transitions between bands has a local peak of 9.4 at 5.6 eV. For light polarised in the direction in which the crystal conducts best, the ε₂ of the transitions between bands is already over 1 at 0.3 eV, the lowest energy that is looked at, so no onset is given. A clear window, in which it stays under 1 just above the plasmon, is looked for only where the plasmon lies under 5 eV.", "At 633 nm, depending on the polarisation, the reflectance runs from 17 to 25%, a contrast of 8 points.", "Between 0.5 and 5 eV, a small sphere of it in water absorbs with its most prominent peak at 1.88 eV, where its cross-section for each volume is 17 μm² per μm³ and ε is 0.62 + 4.6i for the polarisation that absorbs most. By 5 eV that cross-section has risen further, to 37. The sphere's plasmon needs ε₁ near −3.5 and a small ε₂.", "From 0.62 eV to 1.35 eV, ε₁ is negative for one polarisation and positive for another, and that is the widest of several such stretches. But to count as hyperbolic it has to be larger in size than ε₂ in both, and no such range is 0.05 eV wide. Within that stretch it comes nearest at 1.04 eV, where ε is −5.9 + 10i nearly perpendicular to the bc plane and 12 + 11i at 8° from c."]}, "run_times": {"this_property": ["r²SCAN+rVV10 single point with independent-particle optics (8 atoms, 280 k-points, 140-point k-mesh for the optics, 154 bands, k·p interpolation between the k-points): 41 s on 16 vCPUs (AMD EPYC)."]}}